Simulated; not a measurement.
{"formula": "CoO2", "space_group": "Pnnm", "property": "electric field gradients and quadrupole couplings", "method": {"name": "r²SCAN+U (U = 2.3 eV on Co)", "program": "dft", "known_error": "In our tests on 74 crystals, none a known magnet or with a U, 83 quadrupole couplings lay typically 10% from the measured ones, but small ones can be far off, and in four salts with nearly degenerate d orbitals Fe's Mössbauer splittings were mostly 1.6 to 3 times too large."}, "notes": ["The gradients are for atoms at rest. Vzz is the tensor's principal value of largest size. A coupling is the size of eQVzz/h, for the isotope's tabulated quadrupole moment Q (Stone, IAEA, INDC(NDS)-0833, 2021).", "The gradients are those of the magnetic state, whose order, uneven filling of the orbitals or slight distortion can give a site a gradient or an asymmetry that the structure's symmetry forbids. Where it makes a site's atoms differ, the largest is given. An NQR line leaves out the hyperfine field of that order, which would split it.", "The remaining notes are on the crystal's structure and ground state.", "r²SCAN+U can choose the wrong magnetic order, or give one to a crystal that really has none."], "caution": "Some of these results are doubtful; see the notes after them.", "structure": {"cell": {"a": 3.951, "b": 4.491, "c": 2.824}, "sites": [["Co", "2a", 0, 0, 0], ["O", "4g", 0.241, 0.3546, 0]], "relaxed_in": "r²SCAN+U (U = 2.3 eV on Co)", "starting_structure": "a calculated one from the Open Quantum Materials Database"}, "values": {"sites": {"Co": {"Vzz_1e21_V_per_m2": -2.02, "asymmetry": 0.89, "Vzz_axis": "along c", "isotope": "59Co", "quadrupole_coupling_size_MHz": 20.5, "highest_NQR_line_MHz": 4.03}, "O": {"Vzz_1e21_V_per_m2": 2.76, "asymmetry": 0.13, "isotope": "17O", "quadrupole_coupling_size_MHz": 1.71, "highest_NQR_line_MHz": 0.51}}}, "ground_state": {"method": "r²SCAN+U", "program": "dft", "energy_above_hull_meV_per_atom": 128, "magnetic_order": "ferromagnetic"}, "notes_on_the_results": {"notes": ["By Löwdin's projections, Co's d orbitals hold 7.20 electrons, and dxy + dx²−y² − (dxz + dyz)/2 − dz² is −0.01, with z along the axis of Vzz. These counts move charge from anions to cations, so they compare only between sites with like neighbours, and to about 0.03 electron. A positive imbalance makes Vzz more positive, but uneven p orbitals, which aren't counted, often outweigh it.", "At O, a coarser mesh of k-points may change the gradient by up to a quarter, or by 0.04 × 10²¹ V/m² where it is small.", "Where the asymmetry is near 1, Vzz's sign and axis say little.", "The remaining notes are on the crystal's structure and ground state.", "The crystal's relaxation began in space group P4_2/mnm with 6 atoms in the primitive cell, and didn't keep that symmetry.", "The crystal comes out as a metal with its U, which suits insulators: a U favours moments, and an order of charges or orbitals that would open a gap can be missed."]}, "run_times": {"this_property": ["r²SCAN+U single point with electric field gradients, 2 runs (12 atoms, spin-polarised): 56 s (900 k-points) and 63 s (1,792 k-points) on 16 vCPUs.", "r²SCAN+U single point (12 atoms, 900 k-points, spin-polarised): 22 s on 16 vCPUs (AMD EPYC).", "Together these used 38 vCPU-minutes."]}}